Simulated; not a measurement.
{"series": "Knocking the modifier's own atom off bare Si(100), with buckled dimers (p(2×2)), along the normal (8 in the cell, or 6.8 per nm²)", "what_changes": "the modifier, and with it the site", "about": "These values are gathered from the members' own records, and the series may have further members that aren't given here. A pair of members is compared in the methods that have both. The methods disagree on it if two put it in opposite orders, each by more than any stated margin, and it's otherwise too close to tell if one is within that margin. Signs are counted likewise. A percentage is null where the mean size is within the margin. Agreement between methods doesn't show that they're right.", "quantities": [{"quantity": "the least kick that takes it off, in eV", "methods_and_checks": ["Molecular dynamics in r²SCAN in VASP, on few k-points, with each threshold found to within 3%. Where surfaces are compared, each has one site, chosen for its few bonds to the host, and beside a foreign atom if any is. It needn't be the easiest site. A group's atoms all get the same velocity, and the threshold for a recoil of just one of them could be quite different. A sample was searched again in other functionals. Three thresholds in r²SCAN were checked against electron-beam damage. A threshold's largest part is the energy to free an atom, which was checked by 24 elements' cohesive energies, without zero-point or spin–orbit terms. In r²SCAN those are a mean of 0.36 eV (6%) off, and the differences between elements 0.51 eV (25%), of which 94% have the right sign. The three thresholds meet the marks that were set beforehand, but those differences miss theirs, of 20%, so a comparison between elemental solids is rough."], "members": [{"member": "added Br: Br from atom 74, with 1 bond to Si", "r²SCAN": 4.77}, {"member": "added Cl: Cl from atom 72, with 1 bond to Si", "r²SCAN": 5.02}, {"member": "added F: F from atom 42, with 1 bond to Si", "r²SCAN": 6.79}, {"member": "added H: H from atom 72, with 1 bond to Si", "r²SCAN": 3.61}]}, {"quantity": "the frozen removal energy, in eV", "methods_and_checks": ["In VASP, on few k-points. The energy to take the kicked atoms far away with every atom frozen, theirs and the slab's, as single points on the r²SCAN structure. The slab and the free atoms are each neutral, and each the lowest that a few starting spins led to. The other methods start from r²SCAN's electronic states, and only rVV10 has long-range dispersion. Nothing relaxes, so it's more than a desorption energy. It can't be measured."], "members": [{"member": "added Br: Br from atom 74, with 1 bond to Si", "r²SCAN": 3.53, "r²SCAN+rVV10": 3.69, "PBEsol": 3.74, "RPBE": 3.1, "HSE06": 3.45}, {"member": "added Cl: Cl from atom 72, with 1 bond to Si", "r²SCAN": 4.07, "r²SCAN+rVV10": 4.19, "PBEsol": 4.33, "RPBE": 3.78, "HSE06": 4.06}, {"member": "added F: F from atom 42, with 1 bond to Si", "r²SCAN": 5.72, "r²SCAN+rVV10": 5.76, "PBEsol": 6.09, "RPBE": 5.5, "HSE06": 5.61}, {"member": "added H: H from atom 72, with 1 bond to Si", "r²SCAN": 3.51, "r²SCAN+rVV10": 3.52, "PBEsol": 3.51, "RPBE": 3.35, "HSE06": 3.49}], "agreement": {"margin": 0.1, "all methods": {"on_each_member's_sign": {"agree": 4, "disagree": 0}, "on_each_pair's_order": {"agree": 5, "disagree": 1}}, "r²SCAN+rVV10 against r²SCAN": {"on_each_member's_sign": {"agree": 4, "disagree": 0}, "on_each_pair's_order": {"agree": 5, "disagree": 0, "too_close_to_tell": 1}, "mean_difference": 0.0825, "mean_absolute_difference_as_percent_of_the_mean_size": 2.0, "mean_absolute_difference_in_changes_between_members_as_percent_of_their_mean_size": 7.4}, "PBEsol against r²SCAN": {"on_each_member's_sign": {"agree": 4, "disagree": 0}, "on_each_pair's_order": {"agree": 5, "disagree": 0, "too_close_to_tell": 1}, "mean_difference": 0.21, "mean_absolute_difference_as_percent_of_the_mean_size": 5.0, "mean_absolute_difference_in_changes_between_members_as_percent_of_their_mean_size": 16.2}, "RPBE against r²SCAN": {"on_each_member's_sign": {"agree": 4, "disagree": 0}, "on_each_pair's_order": {"agree": 5, "disagree": 0, "too_close_to_tell": 1}, "mean_difference": -0.275, "mean_absolute_difference_as_percent_of_the_mean_size": 6.5, "mean_absolute_difference_in_changes_between_members_as_percent_of_their_mean_size": 12.3}, "HSE06 against r²SCAN": {"on_each_member's_sign": {"agree": 4, "disagree": 0}, "on_each_pair's_order": {"agree": 5, "disagree": 0, "too_close_to_tell": 1}, "mean_difference": -0.055, "mean_absolute_difference_as_percent_of_the_mean_size": 1.3, "mean_absolute_difference_in_changes_between_members_as_percent_of_their_mean_size": 5.0}}}]}